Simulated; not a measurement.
{"formula": "ScRuAl2", "space_group": "P2_1/m", "property": "Mössbauer parameters", "of": {"nucleus": "99Ru"}, "method": {"name": "r²SCAN", "program": "dft", "known_error": "In our tests its isomer shifts missed 11 measured ones by 0.06 mm/s on average, of a range of 1.9."}, "notes": ["The parameters are for atoms at rest. Velocities are for the γ ray of 89.4 keV. The coupling is eQVzz, for the excited level's tabulated quadrupole moment Q of +231 mb (Stone, IAEA, INDC(NDS)-0833, 2021).", "The isomer shift is against Ru metal, from the density at the nucleus by a straight line that is fitted to the measured shifts of 11 sites. Four of those are complex ions, which we calculated in salts of our own choice. We haven't compared this nucleus's calculated couplings with measured ones."], "structure": {"cell": {"a": 4.385, "b": 6.215, "c": 5.157, "beta": 107.89}, "sites": [["Sc", "2e", 0.0522, 0.25, 0.1428], ["Ru", "2e", 0.868, 0.25, 0.6021], ["Al", "4f", 0.406, 0.0461, 0.7211]], "relaxed_in": "r²SCAN", "starting_structure": "a calculated one from the Alexandria database"}, "values": {"sites": {"Ru": {"isomer_shift_mm_per_s": -0.17, "quadrupole_coupling_mm_per_s": -0.45, "Vzz_1e21_V_per_m2": -5.78, "asymmetry": 0.39, "Vzz_axis": "at 68° to its shortest bond (to Al)"}}}, "ground_state": {"method": "r²SCAN", "program": "dft", "energy_above_hull_meV_per_atom": 95, "magnetic_order": "none"}, "notes_on_the_results": {"notes": ["By Löwdin's projections, Ru's d orbitals hold 7.64 electrons, and dxy + dx²−y² − (dxz + dyz)/2 − dz² is +0.05, with z along the axis of Vzz. These counts move charge from anions to cations, so they compare only between sites with like neighbours, and to about 0.03 electron. A positive imbalance makes Vzz more positive, but uneven p orbitals, which aren't counted, often outweigh it."]}, "run_times": {"this_property": ["r²SCAN single point with electric field gradients, 2 runs (8 atoms): 6 s (1,386 k-points) and 13 s (3,024 k-points) on 16 vCPUs (AMD EPYC).", "r²SCAN single point (8 atoms, 660 k-points): 19 s on 16 vCPUs (Intel Xeon).", "Together these used 10 vCPU-minutes."]}}